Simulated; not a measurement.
{"formula": "CdSiP2", "space_group": "I-42d", "property": "sound speeds, the Debye temperature, and rough estimates of the thermal conductivity", "method": {"name": "Christoffel's equation for sound, starting from the crystal as relaxed in r²SCAN+D3", "program": "dft", "run_in": "r²SCAN+D3", "by_quantity": ["Debye temperature, longitudinal speed of sound, transverse speed of sound: r²SCAN+D3, from the elastic constants"], "in_general": "The elastic constants, from strained cells in the ground state's own method, give the speeds and the Debye temperature. Cahill's model gives the conductivity of a glass, and Slack's formula a rough one for the crystal, with no scattering calculated and the anharmonicity guessed from Poisson's ratio. In our test on 51 measured crystals, with r²SCAN's elastic constants, Slack's was typically off by a factor of 2.6, either way. The ground state's own program gives the stresses. Our own scripts fit the elastic constants to them, and apply the published formulas."}, "structure": {"cell": {"a": 5.668, "c": 10.424}, "sites": [["Cd", "4a", 0, 0, 0], ["Si", "4b", 0, 0, 0.5], ["P", "8d", 0.2957, 0.25, 0.125]], "relaxed_in": "r²SCAN+D3", "starting_structure": "a calculated one from the Open Quantum Materials Database"}, "values": {"longitudinal_sound_speed_of_a_polycrystal_in_km/s": 5.97, "shear_sound_speed_of_a_polycrystal_in_km/s": 3.26, "Debye_mean_of_the_sound_speeds_in_km/s": 3.6, "highest_sound_speed_in_any_direction_in_km/s": 6.36, "lowest_sound_speed_in_any_direction_in_km/s": 2.51, "acoustic_impedance_of_a_polycrystal_in_MRayl": 24.0, "Debye_temperature_from_the_elastic_constants_in_K": 389, "least_lattice_thermal_conductivity_at_300_K_by_Cahill's_model_in_W/(m_K)": 0.82, "lattice_thermal_conductivity_at_300_K_by_Slack's_formula_in_W/(m_K)": 7.5}, "notes_on_the_results": {"notes": ["Sound, from the elastic constants by the DFT code's r²SCAN+D3: in a polycrystal 5.97 km/s lengthwise and 3.26 in shear, from a bulk modulus of 86.1 GPa, a shear modulus of 42.7 GPa and a density of 4.02 g/cm³. Its acoustic impedance is 24.0 MRayl.", "The three waves' speeds in km/s are 5.70, 3.81 and 3.69 along a; 5.28, 3.81 and 3.81 along c. Over all directions they range from 2.51 to 6.36.", "Debye temperature: 389 K, from a mean speed of 3.60 km/s, which is over the single crystal's directions and weights the slowest waves most.", "Cahill's model gives 0.82 W/(m K) at 300 K for the conductivity that its lattice would have as a glass, which is roughly the least that it could have.", "Slack's formula gives 7.5 W/(m K) at 300 K, for 8 atoms in the primitive cell and a Grüneisen parameter of 1.70, which is only guessed from Poisson's ratio, 0.29. No scattering of phonons was calculated."]}, "run_times": {"this_calculation": ["r²SCAN+D3 relaxation in a fixed cell for the elastic constants, 2 runs (8 atoms, 5×5×5 k-mesh): 14 s (6 steps) and 15 s (5 steps) on 16 vCPUs (AMD EPYC).", "r²SCAN+D3 relaxation in a fixed cell for the elastic constants, 3 runs (8 atoms, 5×5×5 k-mesh): from 12 s (2 steps) to 46 s (5 steps) on 4 vCPUs (Intel Xeon), summing to 1.7 min.", "Together these used 15 vCPU-minutes."]}}